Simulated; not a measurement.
{"material": "amorphous SiO₂/largely crystalline HfO₂ with an oxide layer of 75% Zr and 25% Ge", "family": "dipole layers between amorphous silica and largely crystalline hafnia", "design": {"dopant": "Zr", "codopant": "Ge", "share": 25}, "added_cations_1e14_per_cm2": {"Ge": 1.81, "Zr": 5.44}, "method": "Learned potentials made this structure. NEP89 quenched the two films, and PET-MAD relaxed them, and then, with every mass set to 25 u, melted the middle of the stack at 5000 K, held it at 3200 K for 4.5 ps, cooled it to 1400 K in 9 ps and then to 100 K, and relaxed it. r²SCAN at 500 eV (PAW, Γ point, dipole correction) then relaxed it for up to 12 steps, towards 0.12 eV/Å. Atoms tagged 0 stayed where the potentials put them, and those tagged 2 moved as one body. The undoped stacks' and crystalline oxides' values were calculated beforehand in the DFT code, with the same PAW files. A threshold shift is the vacuum step of a blank, which is the same stack with a layer of HfO₂, less this stack's.", "check_against_measurements": "This method missed its check: for six elements, differences between mean shifts were 0.32 V off, where 0.25 was allowed and predicting no change gives 0.44. That supports a large change's direction, and not its size. The other quantities are unchecked. No measured shift was compared for Ge. No measured shift was compared for Zr.", "limits": "There is no silicon channel, gate metal or fixed charge, and the layer was put at the interface by hand. The potentials have no explicit long-range electrostatics. PET-MAD's energies favour large dipoles more than r²SCAN's do, so it probably exaggerates differences between layers. The slab's free faces can set its gap. The melt's height is fixed by an assumed volume for each oxide, which the added thickness mostly repeats.", "note": "This is one small glass. Its step scatters from glass to glass by 0.6 to 1.2 V, depending on the layer, so only the mean of many is a prediction. A state's shares are as the DFT code divides it among the atoms, and another division would give other shares.", "zero_of_the_shifts": "The blank only adds HfO₂ to HfO₂, which should shift nothing, yet its vacuum step lies 0.26 ± 0.05 V from that of the stack with no layer, for an unknown cause. So the zero of these shifts is unsure by about that much, and those from the blank were mostly more negative than the measured ones. This layer's mean shift is negative from the blank and positive from the stack with no layer, so the calculation doesn't show which way it moves a threshold.", "threshold_shift_of_all_cells_V": {"mean": -0.097, "standard_error": 0.07, "cells": 127, "mean_from_the_stack_with_no_layer": 0.168}, "r2SCAN": {"vacuum_step_hafnia_less_silica_eV": -1.725, "slab_gap_eV": 3.841, "highest_filled_state_shares": {"O": 0.96, "Si": 0.0, "Hf": 0.04, "Zr": 0.0, "Ge": 0.0}, "lowest_empty_state_shares": {"O": 0.3, "Si": 0.0, "Hf": 0.12, "Zr": 0.57, "Ge": 0.0}, "threshold_shift_V": -0.1, "largest_force_left_eV_per_angstrom": 0.082, "dopants": {"Ge": {"effective_coordination_number": 3.94, "oxygen_bond_angstrom": 1.755, "share_of_its_oxygens_on_Si": 0.5, "share_of_its_oxygens_on_Hf": 0.5}, "Zr": {"effective_coordination_number": 4.83, "oxygen_bond_angstrom": 2.057, "share_of_its_oxygens_on_Si": 0.41, "share_of_its_oxygens_on_Hf": 0.63}}, "Si_O_Si_bridges": 37, "oxygens_on_one_Si": 22, "O_O_bonds": 0}, "structure_from_the_learned_potentials": {"cell_angstrom": [10.5, 10.5, 29.0], "elements": "O Si O O O O O O Si Si O O O Si O O O Si O O Si O O O Si Si O Si Si Si Si O O O O O O Si Si O Si O Si O O O O O Si Si O O O Si O O O Si O O Si O Si O O Si Si O O O O O Hf O O O Hf O O O O O O O O O Hf O Hf O O O O O O O Hf O O O O O Hf O Hf O O O Hf O Hf Hf Hf O O O Hf O Hf Hf O O O Hf Hf O Hf O Hf O O Hf O O O Hf O Hf Hf Hf O Hf O O O Zr O O O O O O O O Zr O Ge O Zr O Zr O Ge Zr Zr O O O", "tags": "110000110001111101010001101100011000100010010101110001001001010101101000212111222211222212122122111221111212222212121111211221222122111112122111111111111111111111111111", "positions_angstrom": [[0.519, 6.12, 11.081], [0.828, 1.156, 9.264], [7.84, 9.416, 5.609], [8.157, 5.403, 7.399], [1.144, 0.239, 5.856], [3.814, 4.537, 5.597], [6.51, 9.229, 10.663], [6.51, 0.978, 9.706], [5.002, 1.686, 6.132], [2.759, 5.348, 6.559], [5.724, 2.92, 5.386], [3.002, 9.558, 12.012], [4.236, 9.935, 9.581], [2.908, 9.534, 10.406], [9.087, 1.066, 14.992], [5.907, 4.762, 12.188], [7.448, 3.324, 8.907], [9.546, 6.572, 10.488], [1.737, 1.59, 7.978], [1.686, 0.014, 10.032], [8.158, 5.497, 5.771], [0.932, 2.723, 5.658], [3.029, 6.828, 5.978], [9.24, 5.236, 9.609], [7.632, 0.836, 14.246], [9.995, 9.21, 8.662], [9.811, 8.108, 9.897], [1.051, 8.344, 13.832], [6.322, 9.556, 6.175], [4.019, 7.942, 6.594], [8.679, 4.283, 8.449], [5.162, 5.72, 9.981], [8.391, 6.617, 11.599], [1.177, 5.092, 6.458], [6.14, 9.698, 7.793], [0.122, 8.522, 5.613], [0.783, 4.07, 13.4], [4.744, 5.787, 8.456], [5.435, 4.437, 5.84], [9.903, 0.354, 8.711], [4.876, 4.454, 11.0], [5.652, 0.36, 5.515], [0.051, 3.935, 6.236], [2.62, 1.841, 12.856], [9.838, 3.474, 7.631], [5.132, 3.136, 10.076], [8.956, 8.503, 7.649], [0.702, 2.37, 10.332], [1.063, 4.416, 14.96], [6.134, 2.393, 9.053], [4.578, 7.365, 8.03], [5.369, 8.294, 5.762], [9.338, 4.465, 5.282], [6.508, 9.658, 12.268], [8.583, 6.984, 5.371], [2.973, 9.179, 6.503], [2.422, 5.264, 15.16], [1.333, 9.26, 6.46], [5.412, 1.902, 7.677], [8.662, 10.471, 17.501], [9.041, 8.372, 6.027], [8.024, 5.862, 14.504], [1.845, 1.586, 6.358], [7.77, 0.112, 12.788], [5.596, 4.886, 7.402], [9.502, 0.943, 16.537], [5.859, 10.028, 9.385], [3.397, 1.702, 5.949], [10.378, 5.23, 15.72], [3.217, 5.222, 8.142], [0.969, 8.95, 8.017], [6.674, 5.241, 5.142], [6.545, 7.748, 23.432], [9.455, 9.49, 20.165], [0.001, 6.01, 23.805], [3.643, 5.954, 20.161], [9.037, 0.786, 19.345], [2.427, 4.039, 18.8], [2.443, 9.506, 23.853], [5.248, 9.497, 23.802], [2.761, 4.25, 22.029], [0.042, 4.262, 21.842], [5.294, 10.446, 17.803], [9.486, 2.295, 17.522], [2.443, 6.0, 23.846], [8.017, 0.752, 22.041], [6.543, 0.749, 23.429], [7.689, 9.502, 23.858], [2.604, 0.742, 19.71], [0.048, 0.753, 21.845], [0.06, 4.276, 18.533], [10.493, 2.513, 23.796], [2.767, 0.751, 22.037], [1.956, 9.516, 18.628], [5.298, 7.743, 21.844], [8.02, 7.756, 22.048], [6.394, 3.758, 15.548], [5.183, 2.812, 16.891], [7.328, 7.996, 19.397], [5.291, 4.248, 21.836], [2.437, 2.505, 23.847], [7.12, 0.483, 19.612], [3.9, 6.244, 15.851], [8.813, 2.667, 20.121], [1.084, 5.015, 20.034], [0.05, 7.767, 21.853], [4.461, 8.027, 15.195], [8.014, 4.257, 22.036], [3.881, 6.0, 22.319], [7.684, 2.502, 23.847], [9.132, 6.006, 22.332], [1.294, 4.254, 23.425], [5.727, 9.094, 16.177], [5.296, 0.744, 21.841], [7.054, 7.573, 16.451], [5.246, 5.993, 23.797], [6.532, 6.559, 18.153], [4.19, 0.338, 15.521], [9.549, 7.635, 19.368], [9.114, 6.675, 15.969], [5.242, 2.501, 23.794], [5.045, 8.04, 18.277], [5.356, 5.265, 14.875], [1.299, 7.756, 23.435], [1.294, 0.754, 23.43], [2.576, 7.531, 17.1], [3.883, 9.501, 22.324], [7.689, 5.999, 23.856], [9.127, 2.506, 22.322], [6.552, 4.825, 19.335], [10.499, 9.514, 23.816], [3.878, 2.502, 22.318], [3.889, 2.374, 20.173], [7.603, 4.256, 16.959], [3.901, 9.543, 20.187], [1.129, 2.694, 17.701], [1.162, 6.908, 19.497], [6.539, 4.25, 23.424], [5.946, 9.504, 19.609], [9.136, 9.506, 22.336], [2.768, 7.753, 22.04], [8.524, 4.181, 18.774], [0.825, 1.467, 19.398], [9.408, 5.765, 20.241], [1.911, 9.484, 14.64], [1.197, 9.064, 16.687], [0.366, 8.692, 12.396], [6.475, 8.222, 13.034], [3.316, 4.362, 11.434], [0.0, 7.972, 15.035], [6.869, 10.28, 15.198], [0.587, 0.54, 16.668], [10.15, 8.105, 17.492], [2.458, 7.954, 10.224], [6.978, 6.316, 12.914], [2.055, 7.156, 13.249], [4.443, 1.258, 16.959], [6.92, 2.301, 14.328], [3.026, 7.794, 19.038], [1.32, 3.05, 15.804], [4.491, 4.275, 19.393], [2.94, 1.496, 17.832], [1.47, 7.487, 11.583], [3.452, 0.207, 13.531], [1.732, 3.269, 11.867], [8.619, 6.229, 17.984], [4.707, 5.52, 17.631], [5.258, 0.08, 12.751]]}, "structure_after_r2SCAN": {"cell_angstrom": [10.5, 10.5, 29.0], "elements": "O Si O O O O O O Si Si O O O Si O O O Si O O Si O O O Si Si O Si Si Si Si O O O O O O Si Si O Si O Si O O O O O Si Si O O O Si O O O Si O O Si O Si O O Si Si O O O O O Hf O O O Hf O O O O O O O O O Hf O Hf O O O O O O O Hf O O O O O Hf O Hf O O O Hf O Hf Hf Hf O O O Hf O Hf Hf O O O Hf Hf O Hf O Hf O O Hf O O O Hf O Hf Hf Hf O Hf O O O Zr O O O O O O O O Zr O Ge O Zr O Zr O Ge Zr Zr O O O", "tags": "110000110001111101010001101100011000100010010101110001001001010101101000212111222211222212122122111221111212222212121111211221222122111112122111111111111111111111111111", "positions_angstrom": [[0.614, 6.077, 10.934], [0.846, 1.128, 9.26], [7.84, 9.416, 5.609], [8.157, 5.403, 7.399], [1.144, 0.239, 5.856], [3.814, 4.537, 5.597], [6.628, 9.166, 10.602], [6.585, 0.963, 9.694], [5.002, 1.686, 6.132], [2.759, 5.348, 6.559], [5.724, 2.92, 5.386], [3.187, 9.504, 11.937], [4.312, 9.978, 9.554], [2.987, 9.531, 10.344], [9.534, 0.837, 14.84], [6.091, 4.707, 12.102], [7.448, 3.324, 8.907], [9.601, 6.553, 10.477], [1.737, 1.59, 7.978], [1.742, 0.001, 10.022], [8.158, 5.497, 5.771], [0.932, 2.723, 5.658], [3.029, 6.828, 5.978], [9.213, 5.234, 9.617], [8.052, 0.721, 14.111], [9.995, 9.21, 8.662], [9.811, 8.099, 9.894], [1.309, 8.253, 13.676], [6.322, 9.556, 6.175], [4.019, 7.942, 6.594], [8.679, 4.283, 8.449], [5.201, 5.706, 9.966], [8.552, 6.554, 11.694], [1.177, 5.092, 6.458], [6.14, 9.698, 7.793], [0.122, 8.522, 5.613], [0.988, 3.98, 13.337], [4.744, 5.787, 8.456], [5.435, 4.437, 5.84], [9.903, 0.354, 8.711], [4.974, 4.434, 10.977], [5.652, 0.36, 5.515], [0.051, 3.935, 6.236], [2.861, 1.773, 12.758], [9.838, 3.474, 7.631], [5.152, 3.092, 10.074], [8.956, 8.503, 7.649], [0.743, 2.341, 10.327], [1.434, 4.334, 14.852], [6.159, 2.366, 9.04], [4.578, 7.365, 8.03], [5.369, 8.294, 5.762], [9.338, 4.465, 5.282], [6.745, 9.563, 12.206], [8.583, 6.984, 5.371], [2.973, 9.179, 6.503], [2.802, 5.182, 14.944], [1.333, 9.26, 6.46], [5.412, 1.902, 7.677], [9.181, 10.285, 17.368], [9.041, 8.372, 6.027], [8.311, 5.529, 14.482], [1.845, 1.586, 6.358], [8.07, -0.046, 12.666], [5.596, 4.886, 7.402], [9.982, 0.772, 16.386], [5.931, 10.015, 9.379], [3.397, 1.702, 5.949], [10.781, 5.158, 15.642], [3.217, 5.222, 8.142], [0.969, 8.95, 8.017], [6.674, 5.241, 5.142], [7.042, 7.645, 23.283], [9.94, 9.378, 20.017], [0.498, 5.906, 23.656], [4.172, 5.903, 20.022], [9.537, 0.676, 19.187], [2.87, 3.96, 18.697], [2.94, 9.402, 23.703], [5.744, 9.394, 23.652], [3.258, 4.147, 21.879], [0.539, 4.158, 21.693], [5.779, 10.431, 17.621], [9.969, 2.113, 17.383], [2.94, 5.896, 23.697], [8.514, 0.648, 21.892], [7.04, 0.645, 23.279], [8.186, 9.398, 23.709], [3.125, 0.646, 19.528], [0.545, 0.649, 21.696], [0.479, 4.17, 18.369], [10.99, 2.409, 23.647], [3.264, 0.647, 21.888], [2.459, 9.42, 18.436], [5.795, 7.639, 21.694], [8.517, 7.652, 21.898], [7.018, 3.754, 15.268], [5.632, 2.717, 16.418], [7.778, 7.951, 19.216], [5.788, 4.144, 21.686], [2.934, 2.401, 23.698], [7.611, 0.438, 19.45], [4.289, 6.088, 15.735], [9.321, 2.554, 19.98], [1.492, 4.913, 19.864], [0.547, 7.663, 21.703], [4.807, 7.868, 15.085], [8.511, 4.153, 21.886], [4.378, 5.896, 22.17], [8.181, 2.398, 23.698], [9.629, 5.902, 22.182], [1.79, 4.15, 23.276], [6.082, 8.983, 16.004], [5.793, 0.641, 21.691], [7.453, 7.47, 16.263], [5.743, 5.89, 23.648], [6.952, 6.501, 18.016], [4.466, 0.115, 15.427], [9.989, 7.537, 19.211], [9.486, 6.564, 15.842], [5.739, 2.397, 23.645], [5.486, 8.003, 18.06], [5.768, 5.212, 14.707], [1.796, 7.652, 23.286], [1.791, 0.651, 23.281], [2.982, 7.366, 16.981], [4.38, 9.398, 22.175], [8.186, 5.895, 23.707], [9.624, 2.402, 22.173], [7.001, 4.783, 19.205], [10.996, 9.41, 23.667], [4.375, 2.398, 22.168], [4.385, 2.294, 20.027], [8.044, 3.979, 16.881], [4.39, 9.451, 20.025], [1.584, 2.592, 17.573], [1.622, 6.806, 19.353], [7.036, 4.146, 23.274], [6.419, 9.48, 19.396], [9.633, 9.402, 22.187], [3.265, 7.65, 21.891], [8.938, 4.064, 18.659], [1.336, 1.343, 19.251], [9.861, 5.669, 20.084], [2.229, 9.333, 14.495], [1.635, 8.921, 16.536], [0.578, 8.636, 12.279], [6.709, 8.15, 13.026], [3.433, 4.377, 11.463], [0.282, 7.887, 14.892], [7.198, 10.284, 15.109], [1.078, 0.41, 16.504], [10.6, 7.946, 17.355], [2.57, 7.953, 10.094], [7.113, 6.202, 12.983], [2.251, 7.037, 13.062], [4.905, 1.2, 16.709], [7.494, 2.245, 14.099], [3.48, 7.688, 18.891], [1.753, 2.977, 15.681], [4.956, 4.198, 19.29], [3.455, 1.466, 17.685], [1.617, 7.391, 11.431], [3.699, 0.137, 13.433], [1.898, 3.174, 11.803], [9.004, 6.105, 17.824], [5.138, 5.427, 17.51], [5.518, 0.011, 12.694]]}, "run_times": ["melt and quench of 2 cells with the learned potential PET-MAD, 64 runs (168 atoms): 2,061 to 4,903 s each on 4 vCPUs (AMD EPYC, Intel Xeon).", "r²SCAN relaxation, 128 runs (168 atoms): 101 to 600 s each on 16 vCPUs (AMD EPYC, Intel Xeon).", "HSE06 single point, 4 runs (168 atoms): 434 to 776 s each on 16 vCPUs (AMD EPYC, Intel Xeon)."]}